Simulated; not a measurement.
{"formula": "ZnSeO3", "space_group": "Pnma", "property": "point defect", "of": {"defect": "interstitial Zn"}, "method": {"name": "HSE06 supercell at one k-point, with the atoms held where r²SCAN left them after a search in PBEsol, and corrected for its size", "program": "VASP 6.6.1, with our DFT code for the band gap and the permittivities, and pydefect 0.10.1 for the correction"}, "notes": ["Charges from +2 to 0 were calculated, in a supercell of 80 atoms whose images lie 10.1 Å apart. There, at one mean-value k-point, away from Γ, VASP relaxed seven defect structures with PBEsol, and then, with r²SCAN, the best at each charge that the defect held. A relaxation stops, often at its first step in the second functional, once it is predicted to gain under 4 meV more in the first or 8 meV in the second, and that gain is counted. One that runs out of steps may have up to 50 meV left. The size correction (after Kumagai and Oba) uses a static permittivity of 10 to 21 by axis.", "Each charge's spin was chosen at a k-point that splits degenerate levels, and in PBEsol unless another came close there, so a higher one may be the true one. Only its likeliest places were calculated, so a lower one may have been missed. Only the nearest neighbours are listed, so longer bonds may be left out.", "The remaining notes are on the crystal's structure and ground state.", "A real form can lie above another if it is made at high pressure or temperature. DFT can also misrank two forms, as r²SCAN puts rutile above anatase, and hcp Co above bcc.", "The gap in r²SCAN is typically 20 to 30% too narrow, by our tests."], "caution": "Some of these results are doubtful; see the notes after them.", "values": {"host_band_gap_eV": 5.18, "stable_charges": [2, 1, 0], "further_charges_may_be_stable": true, "transition_levels": [{"charges": "+2/+1", "above_valence_band_eV": 2.79, "below_conduction_band_eV": 2.38}, {"charges": "+1/0", "above_valence_band_eV": 3.34, "below_conduction_band_eV": 1.84}]}, "structure": {"cell": {"a": 5.929, "b": 7.661, "c": 5.046}, "sites": [["Zn", "4a", 0, 0, 0], ["Se", "4c", 0.0271, 0.25, 0.484], ["O", "4c", 0.0743, 0.25, 0.8203], ["O", "8d", 0.1878, 0.0777, 0.3679]], "relaxed_in": "r²SCAN", "starting_structure": "a calculated one from the Materials Project"}, "ground_state": {"method": "r²SCAN", "program": "our DFT code", "energy_above_hull_meV_per_atom": 44, "magnetic_order": "none"}, "notes_on_the_results": {"notes": ["VASP then ran HSE06 on three of the defect's structures and on the perfect cell, with the atoms held. Those are the states that were stable in r²SCAN or might become so, and the hybrid hasn't tested any other charge. The valence-band top is the perfect cell's highest level, moved by r²SCAN's step from its k-point to the true top, and the gap of 5.2 eV is HSE06's by our DFT code.", "As the Fermi level rises through the gap, the defect's charge goes from +2 to +1, then 0. (+2/+1) lies 2.79 eV above the valence-band top and 2.38 eV below the conduction-band bottom. (+1/0) lies 3.34 eV above the valence-band top and 1.84 eV below the conduction-band bottom. No negative state was found to be stable in the gap.", "Counting from the valence-band top, the study from r²SCAN's energies, in the same gap, has (+2/+1) at 2.73 eV; (+1/0) at 3.26 eV.", "At a charge of +2, it has 4 O at 1.89 to 2.23 Å, and one Zn atom has moved 1.3 Å away from it. At a charge of +1, with one unpaired electron and 57% of the atoms' spin on two Zn, it has 3 O at 1.93 to 2.00 Å and 1 Zn at 2.31 Å, and one Zn atom has moved 1.2 Å away from it. At a charge of 0, it has 3 O at 1.95 to 2.11 Å and 1 Zn at 2.17 Å, and one Zn atom has moved 1.2 Å away from it.", "No run was made at a negative charge, since the search stops where PBEsol shows no level of the defect's own for more electrons, so such a state isn't ruled out.", "HSE06 often makes so wide a gap too narrow, by a few tenths of an eV or, in the widest, by over 2 eV, so levels may lie further from one edge or both than is given, and one just inside the true gap may be missed.", "The remaining notes are on the crystal's structure and ground state.", "The crystal lies 44 meV per atom above another structure of this formula, a measured one (COD 9017370) in space group Pbca."], "on_the_method": {"known_error": "This sort of defect wasn't checked systematically, but donors' levels deeper than 0.1 eV were 0.3 eV from measured ones on average, and anion vacancies' 0.5 eV."}}, "run_times": {"this_property": ["Our DFT code, r²SCAN single point (20 atoms, 54 k-points): 9 s on 4 vCPUs (Intel Xeon 6975P-C).", "Our DFT code, HSE06 single point with band energies (20 atoms, 24 k-points, bands at 3 k-points): 77 s on 16 vCPUs (Intel Xeon).", "Our DFT code, r²SCAN single point with band energies (20 atoms, 96 k-points, bands at 4 k-points): 12 s on 4 vCPUs (Intel Xeon).", "Our DFT code, r²SCAN DFPT Γ-point phonons, permittivity and Born charges with their ground state (20 atoms, 54 k-points, further k-points of its own for the field's response): 56 s on 16 vCPUs (AMD EPYC).", "pydefect, finite-size charge corrections, 9 runs: 2 to 3 s each on 4 vCPUs, summing to 21 s.", "Its runs, timed or not, include those on the perfect crystal, and the semilocal search for the defect's structures."]}}